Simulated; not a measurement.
{"formula": "Sr2MgAg3Sn4", "space_group": "P-4m2", "property": "optical response and colour of a metal", "method": {"name": "r²SCAN", "program": "dft", "known_error": "In our tests on 21 metals, its reflectance near 633 nm missed the measured one by 4 percentage points in the median, but by 19 to 28 in copper, TiN and AuAl₂, and in an earlier test by 38 in VN."}, "notes": ["The spectrum is that of independent particles, without local fields or spin–orbit coupling. The free electrons' damping isn't calculated, but taken as 0.1 eV. The transitions between bands are smeared by 0.1 eV, and their lifetimes, which would smooth peaks and dips, are left out.", "A reflectance is a flat surface's at normal incidence, and the colour is that of its mirror reflection in daylight. They and ε are means over polarisations. The film is free-standing and has that mean ε, and the sunlight is AM1.5G. The sphere is far smaller than the wavelength, and a value for a range is a mean over photon energy. The dip is the lowest clear local minimum from 390 to 750 nm, and its place is only rough.", "r²SCAN puts the filled d bands of Ag too high, so any transitions from them begin too low, in a true metal by some tenths of an eV.", "The lowest plasmon is taken as the first energy at which ε₁ rises through zero with an ε₂ under 2, or under 5 if that zero is sharp. The strongest peak of energy loss can lie far higher. Over 8 eV ε₁ often grazes zero, so the plasmon can be many eV wide, and another zero could have counted. Its energy hasn't been tested against measurement."], "structure": {"cell": {"a": 4.586, "c": 12.307}, "sites": [["Sr", "2g", 0, 0.5, 0.2509], ["Mg", "1a", 0, 0, 0], ["Ag", "1b", 0.5, 0.5, 0], ["Ag", "2g", 0, 0.5, 0.6404], ["Sn", "1c", 0.5, 0.5, 0.5], ["Sn", "1d", 0, 0, 0.5], ["Sn", "2g", 0, 0.5, 0.8608]], "relaxed_in": "r²SCAN", "starting_structure": "a calculated one from the Alexandria database"}, "values": {"unscreened_plasma_energy_of_free_electrons_eV": 4.37, "least_unscreened_plasma_energy_over_polarisations_eV": 3.08, "polarisation_of_plasmon_and_onset": "across c", "lowest_plasmon_eV": 11.73, "interband_onset_eV": null, "reflectance_percent": {"450 nm": 44, "550 nm": 42, "633 nm": 44, "650 nm": 47}, "permittivity_at_633_nm": {"ε1": 2.0, "ε2": 9.8}, "dip_in_reflectance": {"wavelength_nm": 540, "reflectance_percent": 42}, "interband_ε2": {"0.5 eV": 53, "0.75 eV": 28, "1 eV": 23, "1.25 eV": 16, "1.5 eV": 11, "2 eV": 10, "3 eV": 14, "5 eV": 5.3}, "colour_CIELAB": {"L*": 72, "a*": 3, "b*": -2, "C*": 3}, "sunlight_absorbed_by_an_opaque_piece_percent": 43, "daylight_through_a_10_nm_film_percent": 36, "width_of_hyperbolic_range_eV": 0.0, "absorption_of_a_small_sphere_in_water_um2_per_um3": {"400 to 700 nm": 19, "700 to 1350 nm": 7.5}, "mean_interband_ε2_from_800_to_2500_nm": 24}, "ground_state": {"method": "r²SCAN", "program": "dft", "energy_above_hull_meV_per_atom": 15, "magnetic_order": "none"}, "notes_on_the_results": {"notes": ["The free electrons' plasma energy is 4.37 eV (4.9 across c and 3.1 along c). The plasmon is given for light polarised across c, where the crystal conducts best. That polarisation's ε₁ first rises through zero at 2.21 eV, but with an ε₂ of 8.8 that is too damped to count as a plasmon. The lowest zero that is sharp, or has little loss, is the plasmon at 11.73 eV.", "Up to 8 eV, the mean ε₂ of the transitions between bands has a local peak of 15 at 2.9 eV. For light polarised across c, the ε₂ of the transitions between bands is already over 1 at 0.3 eV, the lowest energy that is looked at, so no onset is given. A clear window, in which it stays under 1 just above the plasmon, is looked for only where the plasmon lies under 5 eV.", "At 633 nm, by axis, ε is −2.2 + 7.7i across c and 10 + 14i along c. Depending on the polarisation, it reflects 45% across c and 42% along c, a contrast of 3 points.", "Between 0.5 and 5 eV, a small sphere of it in water absorbs with its most prominent peak at 1.90 eV, where its cross-section for each volume is 21 μm² per μm³ and ε is −3.5 + 7.3i for the polarisation that absorbs most. By 5 eV that cross-section has risen further, to 103. The sphere's plasmon needs ε₁ near −3.5 and a small ε₂.", "From 1.28 eV to 2.20 eV, ε₁ is negative for one polarisation and positive for another, and that is the widest of several such stretches. But to count as hyperbolic it has to be larger in size than ε₂ in both, and no such range is 0.05 eV wide. Within that stretch it comes nearest at 1.72 eV, where ε is −8.6 + 7.8i across c and 9.3 + 11i along c."]}, "run_times": {"this_property": ["r²SCAN single point with independent-particle optics (10 atoms, 256 k-points, 128-point k-mesh for the optics, 155 bands, k·p interpolation between the k-points): 2.3 min on 4 vCPUs (AMD EPYC)."]}}